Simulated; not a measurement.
{"formula": "BaSr2MoN4", "space_group": "Pmn2_1", "property": "infrared spectrum", "method": {"name": "r²SCAN, from the harmonic vibrations at Γ and the Born charges", "program": "dft", "known_error": "In our tests of r²SCAN on 200 measured infrared and Raman lines of 41 crystals, half of the frequencies were within 1.6% and nine in ten within 7%, soft ones worst, but no intensity was compared with a measurement."}, "notes": ["By symmetry, the optical modes are 10A2, seen in Raman spectra alone; and 13A1 + 9B1 + 13B2, seen in both Raman and infrared spectra.", "Only a few kinds of bond are examined in naming a mode's motion, so it may also stretch others.", "The lines are at their harmonic, transverse frequencies. Stability away from Γ wasn't calculated. Intensities are areas, averaged over directions and for a mole of the formula as it's written. A relative one has the largest as 100, and is null where symmetry forbids the line. Brackets give the direction of the field that is absorbed. Only the main shares of the kinetic energy are given.", "The remaining notes are on the crystal's structure and ground state.", "The gap in r²SCAN is typically 20 to 30% too narrow, by our tests."], "structure": {"cell": {"a": 8.164, "b": 6.76, "c": 5.87}, "sites": [["Ba", "2a", 0, 0.1466, 0], ["Sr", "4b", 0.2439, 0.3244, 0.4931], ["Mo", "2a", 0, 0.8122, 0.4666], ["N", "2a", 0, 0.0862, 0.5237], ["N", "2a", 0, 0.7944, 0.1519], ["N", "4b", 0.1937, 0.6887, 0.5668]], "relaxed_in": "r²SCAN", "starting_structure": "a calculated one from the Alexandria database"}, "values": {"infrared_active_lines": 35, "strongest_line_cm-1": 637, "its_intensity_km_per_mol": 2571, "total_intensity_km_per_mol": 8401, "highest_polar_longitudinal_frequency_cm-1": 849, "lines": [{"frequency_cm-1": 57, "symmetry": "A2", "relative_intensity": null, "raman_active": true, "kinetic_energy": "Ba 61%"}, {"frequency_cm-1": 67, "symmetry": "A1 (∥ c)", "relative_intensity": 0, "raman_active": true, "kinetic_energy": "Ba 69%, Sr 19%"}, {"frequency_cm-1": 67, "symmetry": "A2", "relative_intensity": null, "raman_active": true, "kinetic_energy": "Sr 74%, N 16%"}, {"frequency_cm-1": 82, "symmetry": "B2 (∥ b)", "relative_intensity": 0, "raman_active": true, "kinetic_energy": "Ba 87%"}, {"frequency_cm-1": 94, "symmetry": "B1 (∥ a)", "relative_intensity": 0, "raman_active": true, "kinetic_energy": "Sr 46%, Ba 41%"}, {"frequency_cm-1": 108, "symmetry": "B2 (∥ b)", "relative_intensity": 0, "raman_active": true, "kinetic_energy": "Mo 35%, Ba 28%, Sr 19%"}, {"frequency_cm-1": 110, "symmetry": "A2", "relative_intensity": null, "raman_active": true, "kinetic_energy": "Sr 86%"}, {"frequency_cm-1": 110, "symmetry": "A1 (∥ c)", "relative_intensity": 1, "raman_active": true, "kinetic_energy": "Ba 58%, Sr 20%"}, {"frequency_cm-1": 119, "symmetry": "A1 (∥ c)", "relative_intensity": 1, "raman_active": true, "kinetic_energy": "Sr 39%, Mo 28%, Ba 17%"}, {"frequency_cm-1": 122, "symmetry": "B1 (∥ a)", "relative_intensity": 0, "raman_active": true, "kinetic_energy": "Sr 76%, Ba 20%"}, {"frequency_cm-1": 123, "symmetry": "B2 (∥ b)", "relative_intensity": 0, "raman_active": true, "kinetic_energy": "Ba 33%, Sr 28%, N 22%"}, {"frequency_cm-1": 134, "symmetry": "A2", "relative_intensity": null, "raman_active": true, "kinetic_energy": "Sr 53%, Mo 22%, N 19%"}, {"frequency_cm-1": 143, "symmetry": "B1 (∥ a)", "relative_intensity": 1, "raman_active": true, "kinetic_energy": "Sr 93%"}, {"frequency_cm-1": 151, "symmetry": "A1 (∥ c)", "relative_intensity": 7, "raman_active": true, "kinetic_energy": "Sr 62%, Mo 21%"}, {"frequency_cm-1": 155, "symmetry": "B2 (∥ b)", "relative_intensity": 0, "raman_active": true, "kinetic_energy": "Sr 77%"}, {"frequency_cm-1": 162, "symmetry": "B1 (∥ a)", "relative_intensity": 12, "raman_active": true, "kinetic_energy": "N 38%, Mo 32%, Sr 22%"}, {"frequency_cm-1": 164, "symmetry": "A2", "relative_intensity": null, "raman_active": true, "kinetic_energy": "Sr 55%, Mo 16%, Ba 15%"}, {"frequency_cm-1": 182, "symmetry": "A1 (∥ c)", "relative_intensity": 11, "raman_active": true, "kinetic_energy": "Sr 65%"}, {"frequency_cm-1": 187, "symmetry": "B2 (∥ b)", "relative_intensity": 6, "raman_active": true, "kinetic_energy": "Sr 59%, Mo 23%"}, {"frequency_cm-1": 196, "symmetry": "A1 (∥ c)", "relative_intensity": 0, "raman_active": true, "kinetic_energy": "Sr 47%, Mo 35%"}, {"frequency_cm-1": 209, "symmetry": "B2 (∥ b)", "relative_intensity": 8, "raman_active": true, "kinetic_energy": "Sr 57%, Mo 32%"}, {"frequency_cm-1": 237, "symmetry": "B2 (∥ b)", "relative_intensity": 0, "raman_active": true, "kinetic_energy": "N 80%", "motion": "turns MoN₄ groups"}, {"frequency_cm-1": 251, "symmetry": "A1 (∥ c)", "relative_intensity": 0, "raman_active": true, "kinetic_energy": "N 82%", "motion": "turns MoN₄ groups"}, {"frequency_cm-1": 259, "symmetry": "B1 (∥ a)", "relative_intensity": 2, "raman_active": true, "kinetic_energy": "N 66%, Sr 19%, Mo 15%", "motion": "turns MoN₄ groups"}, {"frequency_cm-1": 264, "symmetry": "A2", "relative_intensity": null, "raman_active": true, "kinetic_energy": "N 75%, Mo 23%", "motion": "turns MoN₄ groups"}, {"frequency_cm-1": 289, "symmetry": "A2", "relative_intensity": null, "raman_active": true, "kinetic_energy": "N 84%", "motion": "turns MoN₄ groups"}, {"frequency_cm-1": 333, "symmetry": "B1 (∥ a)", "relative_intensity": 0, "raman_active": true, "kinetic_energy": "N 97%", "motion": "turns MoN₄ groups"}, {"frequency_cm-1": 369, "symmetry": "A1 (∥ c)", "relative_intensity": 0, "raman_active": true, "kinetic_energy": "N 98%", "motion": "bends MoN₄ groups"}, {"frequency_cm-1": 379, "symmetry": "A1 (∥ c)", "relative_intensity": 7, "raman_active": true, "kinetic_energy": "N 81%, Mo 18%", "motion": "bends MoN₄ groups"}, {"frequency_cm-1": 395, "symmetry": "B2 (∥ b)", "relative_intensity": 2, "raman_active": true, "kinetic_energy": "N 80%, Mo 19%", "motion": "bends MoN₄ groups"}, {"frequency_cm-1": 401, "symmetry": "B1 (∥ a)", "relative_intensity": 1, "raman_active": true, "kinetic_energy": "N 93%", "motion": "bends MoN₄ groups"}, {"frequency_cm-1": 405, "symmetry": "A2", "relative_intensity": null, "raman_active": true, "kinetic_energy": "N 95%", "motion": "bends MoN₄ groups"}, {"frequency_cm-1": 410, "symmetry": "B2 (∥ b)", "relative_intensity": 1, "raman_active": true, "kinetic_energy": "N 97%", "motion": "bends MoN₄ groups"}, {"frequency_cm-1": 426, "symmetry": "B2 (∥ b)", "relative_intensity": 9, "raman_active": true, "kinetic_energy": "N 88%", "motion": "bends MoN₄ groups"}, {"frequency_cm-1": 437, "symmetry": "A1 (∥ c)", "relative_intensity": 0, "raman_active": true, "kinetic_energy": "N 93%", "motion": "bends MoN₄ groups"}, {"frequency_cm-1": 481, "symmetry": "B1 (∥ a)", "relative_intensity": 5, "raman_active": true, "kinetic_energy": "N 95%", "motion": "bends MoN₄ groups"}, {"frequency_cm-1": 483, "symmetry": "A2", "relative_intensity": null, "raman_active": true, "kinetic_energy": "N 96%", "motion": "bends MoN₄ groups"}, {"frequency_cm-1": 637, "symmetry": "B1 (∥ a)", "relative_intensity": 100, "raman_active": true, "kinetic_energy": "N 80%, Mo 20%", "motion": "stretches Mo–N antisymmetrically"}, {"frequency_cm-1": 647, "symmetry": "A1 (∥ c)", "relative_intensity": 3, "raman_active": true, "kinetic_energy": "N 81%, Mo 19%", "motion": "stretches Mo–N antisymmetrically"}, {"frequency_cm-1": 665, "symmetry": "A1 (∥ c)", "relative_intensity": 79, "raman_active": true, "kinetic_energy": "N 83%, Mo 17%", "motion": "stretches Mo–N antisymmetrically"}, {"frequency_cm-1": 686, "symmetry": "B2 (∥ b)", "relative_intensity": 65, "raman_active": true, "kinetic_energy": "N 83%, Mo 17%", "motion": "stretches Mo–N antisymmetrically"}, {"frequency_cm-1": 700, "symmetry": "A2", "relative_intensity": null, "raman_active": true, "kinetic_energy": "N 82%, Mo 17%", "motion": "stretches Mo–N antisymmetrically"}, {"frequency_cm-1": 707, "symmetry": "B2 (∥ b)", "relative_intensity": 2, "raman_active": true, "kinetic_energy": "N 86%", "motion": "stretches Mo–N antisymmetrically"}, {"frequency_cm-1": 847, "symmetry": "A1 (∥ c)", "relative_intensity": 1, "raman_active": true, "kinetic_energy": "N 100%", "motion": "stretches Mo–N symmetrically"}, {"frequency_cm-1": 847, "symmetry": "B2 (∥ b)", "relative_intensity": 0, "raman_active": true, "kinetic_energy": "N 99%", "motion": "stretches Mo–N symmetrically"}]}, "ground_state": {"method": "r²SCAN", "program": "dft", "energy_above_hull_meV_per_atom": 80, "magnetic_order": "none"}, "notes_on_the_results": {"notes": ["The Born charges, as means over directions and each element's atoms, are 2.64 for Ba, 2.39 for Sr, 3.24 for Mo and −2.66 for N. A line's dipole needn't follow from the mean Born charges, since their principal values run from −4.82 to −1.53 for N."]}, "run_times": {"this_property": ["r²SCAN DFPT Γ-point phonons, permittivity and Born charges with their ground state (16 atoms, 48 k-points, further k-points of its own for the field's response): 59 s on 16 vCPUs (Intel Xeon)."]}}